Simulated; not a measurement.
{"formula": "Sr3In8Ga3", "space_group": "Immm", "property": "plasma frequency and Fermi velocity", "method": {"name": "r²SCAN", "program": "The DFT code and BoltzTraP2 26.3.1", "known_error": "In our tests on 28 metals, its plasma frequencies missed the measured ones by 13% in the median and were mostly too high, most of all in the magnets Fe and FeSn, at 1.7 and 2.6 times the measured."}, "notes": ["BoltzTraP2 interpolated the bands from 1642 irreducible k-points. The sums over the Fermi surface are at 300 K, without spin–orbit coupling. The plasma frequency is Drude's, unscreened. All electrons are taken to have one mean free path λ, which isn't calculated. Correlations that make electrons heavier are left out."], "values": {"plasma_frequency_eV": 4.25, "rms_fermi_velocity_1e5_m_per_s": 7.18, "resistivity_times_mean_free_path_1e-16_ohm_m2": 21.2, "lowest_plasma_frequency_eV": 4.01, "highest_plasma_frequency_eV": 4.56, "resistivity_times_mean_free_path_along_best_axis_1e-16_ohm_m2": 18.5, "resistivity_times_mean_free_path_along_worst_axis_1e-16_ohm_m2": 23.3}, "structure": {"cell": {"a": 4.883, "b": 11.188, "c": 13.635}, "sites": [["Sr", "2a", 0, 0, 0], ["Sr", "4i", 0, 0, 0.3186], ["In", "8l", 0, 0.2797, 0.1365], ["In", "8l", 0, 0.3704, 0.3436], ["Ga", "2d", 0.5, 0, 0.5], ["Ga", "4h", 0, 0.195, 0.5]], "relaxed_in": "r²SCAN", "starting_structure": "a calculated one from the Alexandria database"}, "ground_state": {"method": "r²SCAN", "program": "dft", "energy_above_hull_meV_per_atom": 67, "magnetic_order": "none"}, "notes_on_the_results": {"notes": ["The plasma frequency is 4.56 eV along a, 4.16 along b and 4.01 along c, with a root mean square of 4.25. On their own k-mesh, these sums have 0.36 states per eV and atom at the Fermi level.", "The resistivity times λ is 18.5 × 10⁻¹⁶ Ω m² along a, 22.3 along b and 23.3 along c, with a harmonic mean of 21.2."]}, "run_times": {"this_property": ["r²SCAN single point with band energies, 9 runs (14 atoms, 135 k-points): from 10 s (bands at 54 k-points) to 83 s (bands at 1,642 k-points) on 16 vCPUs (AMD EPYC), summing to 5.2 min.", "BoltzTraP2, band interpolation and Boltzmann transport, 5 runs (14 atoms, 6 bands): from 3 s (54 irreducible k-points) to 18 s (1,642 irreducible k-points) on 4 vCPUs (Intel Xeon), summing to 37 s.", "Together these used 86 vCPU-minutes."]}}